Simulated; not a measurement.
{"material": "Cu(111) on PbWO₄(101) (scheelite structure)", "family": "metal films on oxides and halides", "design": {"metal": "Cu(111)", "substrate": "PbWO4(101)"}, "interface": "Cu(111) on PbWO₄(101) (scheelite structure)", "metal_structure": "fcc", "model": "A clean film on a clean face, at 0 K. It is strained to a common cell with at least six of its atoms to a layer, and never to a smaller one or a multiple of that, even where the two lattices match, so it usually meets the face at many different sites. The work of adhesion is the work to part them, or twice the metal's surface energy if that is less. The contact angle follows from it by the Young–Dupré equation.", "method": "r²SCAN+rVV10 with PAW at 450 eV, in the DFT code. The learned potential PET-MAD searched for the face's reconstruction and the film's placing, and DFT relaxed the lowest that it found, with the ceramic's lower half held and the film's outer layers rigid. There is no dipole correction. Each material's crystal and surface energy, and an insulator's band edges, were calculated once beforehand, and aren't among this design's timed runs.", "check_against_measurements": {"summary": "The work of adhesion was compared with published wetting, mostly read at second hand (Harding 1970, Ogino 1973, Li 1992, Gladkikh 2015, and others). Nearly all is of liquid drops, whose works were divided by 0.78, the median ratio of the liquids' measured tensions to the calculated surface energies. On 46 pairs, changes were 0.73 J/m² off, against 0.84 for predicting none, but changes of substrate alone were no better than predicting none, and Fe, Co and Ni on silica came out about 1 J/m² too low. So the least change is supported only for a change of metal. A single contact angle, fitted to all pairs, does better, at 0.60. Pairs that reacted in the laboratory were left out, though some are allowed here, such as Ti on MgO. The angle was not scored, and the height and the barrier are unchecked. Three pairs that were found later, on Y₂O₃ and BaTiO₃, were missed by 0.4 to 0.6 J/m², and leave those figures nearly as they are. Only 16 of the listed crystals were compared, so the rest are unchecked, as are films of Sb, Bi and compounds.", "properties": {"work of adhesion": {"bar": "missed, with an error in a change of 0.73 J/m² where at most 0.45 was allowed, and 73% of signs right where 80% were needed", "least_change_taken_as_resolved": "0.8 J/m²"}}, "failed": {"a work of adhesion's change between two substrates": "an error in a change of 0.68 J/m², against a bar of 0.45 and 0.60 for predicting no change"}}, "warnings": ["There is no Hubbard U, and no spin unless the metal is a magnet, so electrons that pass to the oxide's cations are poorly described.", "There is no spin–orbit coupling, which weakens the bonds of metallic bismuth, and lowers the conduction edge of a compound of lead or bismuth."], "work_of_adhesion_J_per_m2": 0.63, "work_to_part_J_per_m2": 0.63, "work_to_part_before_sides_relax_J_per_m2": 0.76, "work_to_part_by_PET_MAD_J_per_m2": 0.39, "given_back_as_sides_relax_J_per_m2": {"film": 0.05, "ceramic": 0.08}, "contact_angle_degrees": 131, "metal_surface_energy_J_per_m2": 1.85, "ceramic_surface_energy_mean_of_both_faces_J_per_m2": 0.5, "first_layer_above_highest_ceramic_atom_angstrom": 2.21, "first_layer_to_nearest_ceramic_atom": {"Cu–Pb": {"least_angstrom": 2.76, "mean_angstrom": 3.49, "film_atoms": 13, "film_atoms_near_the_least": 4, "near_means_within_angstrom": 0.35}, "Cu–O": {"least_angstrom": 2.05, "mean_angstrom": 3.09, "film_atoms": 13, "film_atoms_near_the_least": 2, "near_means_within_angstrom": 0.35}, "Cu–W": {"least_angstrom": 3.53, "mean_angstrom": 4.29, "film_atoms": 13, "film_atoms_near_the_least": 4, "near_means_within_angstrom": 0.35}}, "in_the_top_angstrom_of_a_cell_of_the_bare_face": "3 O and 1 Pb", "area_angstrom2": 71.5, "film_principal_strains": [0.0689, -0.0625], "angle_as_laid_between_film_shortest_in_plane_bond_and_face_shortest_repeat_degrees": 12.3, "k_mesh": [4, 3, 1], "electron_barrier_with_HSE06_edges_eV": 1.98, "ceramic_HSE06_gap_on_its_mesh_eV": 4.36, "barrier_range_over_the_middle_atoms_eV": 0.25, "barrier_definition": "The bulk's HSE06 conduction edge, lined up on the electrostatic potential at the slab's middle atoms, less the slab's r²SCAN+rVV10 Fermi level. The range is the span of those atoms' line-ups. That span is between single sites of a thin, relaxed slab, and isn't the mean's error. In 173 test designs the innermost atoms alone moved the mean by at most about 0.25 eV.", "bulk_HSE06_and_r2SCAN_edges_seconds_on_16_CPUs": 376, "crystals": ["PbWO₄ is indexed in I41/a, with a = 5.452 Å, c = 11.933 Å, as DFT relaxed it. It started from the Crystallography Open Database's entry 9009813, which PET-MAD relaxed first."], "structure_relaxed_by_PET_MAD": {"cell_angstrom": [[-5.011, 5.035, 0.0], [-9.196, -5.035, 0.0], [0.0, 0.0, 28.172]], "elements": ["Pb", "Pb", "O", "O", "O", "O", "O", "O", "W", "W", "O", "O", "O", "O", "W", "W", "O", "O", "O", "O", "O", "O", "Pb", "Pb", "Pb", "Pb", "O", "O", "O", "O", "O", "O", "W", "W", "O", "O", "O", "O", "W", "W", "O", "O", "O", "O", "O", "O", "Pb", "Pb", "Cu", "Cu", "Cu", "Cu", "Cu", "Cu", "Cu", "Cu", "Cu", "Cu", "Cu", "Cu", "Cu", "Cu", "Cu", "Cu", "Cu", "Cu", "Cu", "Cu", "Cu", "Cu", "Cu", "Cu", "Cu", "Cu", "Cu", "Cu", "Cu", "Cu", "Cu", "Cu", "Cu", "Cu", "Cu", "Cu", "Cu", "Cu", "Cu", "Cu", "Cu", "Cu", "Cu", "Cu", "Cu", "Cu", "Cu", "Cu", "Cu", "Cu", "Cu", "Cu"], "positions_angstrom": [[-13.59, -0.395, 5.634], [-6.486, -0.395, 5.634], [-8.982, -1.136, 5.5], [-6.89, 3.898, 5.5], [-11.712, -1.904, 6.036], [-4.608, -1.904, 6.036], [-4.438, 0.892, 6.412], [-11.542, 0.892, 6.412], [-10.054, -1.877, 6.676], [-7.962, 3.158, 6.676], [-9.478, -3.591, 6.914], [-7.385, 1.444, 6.914], [-4.953, 3.486, 7.589], [-7.046, -1.549, 7.589], [-4.372, 1.792, 7.921], [-6.465, -3.242, 7.921], [-9.942, -0.999, 8.24], [-2.839, -0.999, 8.24], [-2.745, 1.899, 8.644], [-9.849, 1.899, 8.644], [-5.393, 0.873, 9.067], [-12.497, 0.873, 9.067], [-0.826, 0.343, 9.182], [-7.93, 0.343, 9.182], [-11.398, -1.128, 10.382], [-4.299, -1.128, 10.38], [-4.759, 3.296, 10.533], [-6.867, -1.74, 10.562], [-9.528, -2.751, 10.93], [-7.429, 2.231, 10.982], [-2.291, 0.068, 11.44], [-9.433, 0.118, 11.558], [-5.788, 2.397, 11.674], [-7.908, -2.636, 11.692], [-5.152, 0.745, 12.034], [-12.25, 0.753, 12.002], [-2.783, 2.626, 12.718], [-4.8, -2.246, 12.675], [-2.15, 0.968, 12.976], [-9.336, 1.099, 13.039], [-7.823, -1.722, 13.218], [-5.757, 3.31, 13.198], [-9.658, -3.916, 13.5], [-7.701, 1.107, 13.734], [-3.057, 0.186, 14.312], [-10.431, 0.534, 14.348], [-12.991, -0.544, 13.978], [-5.931, -0.497, 13.98], [-19.617, 0.252, 16.611], [-22.15, 0.627, 16.533], [-15.664, 1.782, 16.56], [-18.29, 2.209, 16.549], [-20.811, 2.569, 16.515], [-18.358, -2.101, 16.61], [-11.745, 3.326, 16.578], [-14.279, 3.688, 16.555], [-16.874, 4.079, 16.624], [-14.446, -0.536, 16.594], [-17.07, -0.121, 16.285], [-10.535, 1.001, 16.32], [-13.113, 1.405, 16.577], [-18.448, -0.61, 18.574], [-21.038, -0.222, 18.596], [-14.53, 0.93, 18.599], [-17.114, 1.315, 18.531], [-19.688, 1.732, 18.584], [-22.225, 2.082, 18.593], [-10.596, 2.464, 18.558], [-13.177, 2.874, 18.599], [-15.731, 3.242, 18.601], [-18.323, 3.652, 18.614], [-15.96, -0.955, 18.497], [-14.439, 5.222, 18.511], [-11.939, 0.552, 18.561], [-17.314, -1.459, 20.617], [-19.885, -1.072, 20.617], [-13.391, 0.09, 20.617], [-15.962, 0.477, 20.617], [-18.533, 0.864, 20.617], [-21.105, 1.252, 20.617], [-9.469, 1.639, 20.617], [-12.04, 2.026, 20.617], [-14.611, 2.414, 20.617], [-17.182, 2.801, 20.617], [-19.753, 3.188, 20.617], [-13.26, 4.35, 20.617], [-15.831, 4.737, 20.617], [-19.841, 0.348, 22.672], [-22.412, 0.735, 22.672], [-15.918, 1.897, 22.672], [-18.49, 2.285, 22.672], [-21.061, 2.672, 22.672], [-18.621, -1.976, 22.672], [-11.996, 3.446, 22.672], [-14.567, 3.834, 22.672], [-17.138, 4.221, 22.672], [-14.698, -0.426, 22.672], [-17.27, -0.039, 22.672], [-10.776, 1.123, 22.672], [-13.347, 1.51, 22.672]]}, "structure_relaxed_by_DFT": {"cell_angstrom": [[-5.011, 5.035, 0.0], [-9.196, -5.035, 0.0], [0.0, 0.0, 28.172]], "elements": ["Pb", "Pb", "O", "O", "O", "O", "O", "O", "W", "W", "O", "O", "O", "O", "W", "W", "O", "O", "O", "O", "O", "O", "Pb", "Pb", "Pb", "Pb", "O", "O", "O", "O", "O", "O", "W", "W", "O", "O", "O", "O", "W", "W", "O", "O", "O", "O", "O", "O", "Pb", "Pb", "Cu", "Cu", "Cu", "Cu", "Cu", "Cu", "Cu", "Cu", "Cu", "Cu", "Cu", "Cu", "Cu", "Cu", "Cu", "Cu", "Cu", "Cu", "Cu", "Cu", "Cu", "Cu", "Cu", "Cu", "Cu", "Cu", "Cu", "Cu", "Cu", "Cu", "Cu", "Cu", "Cu", "Cu", "Cu", "Cu", "Cu", "Cu", "Cu", "Cu", "Cu", "Cu", "Cu", "Cu", "Cu", "Cu", "Cu", "Cu", "Cu", "Cu", "Cu", "Cu"], "positions_angstrom": [[-13.59, -0.395, 5.634], [-6.486, -0.395, 5.634], [-8.982, -1.136, 5.5], [-6.89, 3.898, 5.5], [-11.712, -1.904, 6.036], [-4.608, -1.904, 6.036], [-4.438, 0.892, 6.412], [-11.542, 0.892, 6.412], [-10.054, -1.877, 6.676], [-7.962, 3.158, 6.676], [-9.478, -3.591, 6.914], [-7.385, 1.444, 6.914], [-4.953, 3.486, 7.589], [-7.046, -1.549, 7.589], [-4.372, 1.792, 7.921], [-6.465, -3.242, 7.921], [-9.942, -0.999, 8.24], [-2.839, -0.999, 8.24], [-2.745, 1.899, 8.644], [-9.849, 1.899, 8.644], [-5.393, 0.873, 9.067], [-12.497, 0.873, 9.067], [-0.826, 0.343, 9.182], [-7.93, 0.343, 9.182], [-11.4, -1.132, 10.412], [-4.297, -1.128, 10.404], [-4.767, 3.309, 10.508], [-6.88, -1.711, 10.526], [-9.528, -2.761, 10.898], [-7.428, 2.242, 10.94], [-2.292, 0.064, 11.393], [-9.418, 0.09, 11.479], [-5.793, 2.41, 11.655], [-7.908, -2.618, 11.663], [-5.132, 0.766, 12.001], [-12.214, 0.789, 11.967], [-2.776, 2.625, 12.68], [-4.824, -2.29, 12.642], [-2.143, 0.964, 12.938], [-9.319, 1.059, 12.981], [-7.841, -1.697, 13.184], [-5.767, 3.336, 13.166], [-9.646, -3.911, 13.451], [-7.666, 1.117, 13.626], [-3.06, 0.183, 14.258], [-10.373, 0.432, 14.286], [-12.964, -0.517, 13.978], [-5.911, -0.498, 13.965], [-19.622, 0.235, 16.58], [-22.152, 0.607, 16.51], [-15.66, 1.76, 16.54], [-18.292, 2.184, 16.504], [-20.822, 2.552, 16.467], [-18.363, -2.123, 16.565], [-11.754, 3.315, 16.533], [-14.296, 3.677, 16.499], [-16.878, 4.053, 16.589], [-14.445, -0.557, 16.552], [-17.058, -0.146, 16.268], [-10.541, 0.983, 16.294], [-13.114, 1.389, 16.518], [-18.453, -0.626, 18.525], [-21.041, -0.239, 18.557], [-14.529, 0.912, 18.553], [-17.121, 1.304, 18.49], [-19.694, 1.718, 18.536], [-22.232, 2.073, 18.544], [-10.604, 2.452, 18.51], [-13.187, 2.861, 18.541], [-15.736, 3.232, 18.553], [-18.329, 3.638, 18.568], [-15.952, -0.973, 18.459], [-14.438, 5.204, 18.47], [-11.951, 0.541, 18.512], [-17.313, -1.456, 20.559], [-19.884, -1.068, 20.559], [-13.39, 0.093, 20.559], [-15.962, 0.481, 20.559], [-18.533, 0.868, 20.559], [-21.104, 1.255, 20.559], [-9.468, 1.643, 20.559], [-12.039, 2.03, 20.559], [-14.61, 2.417, 20.559], [-17.182, 2.804, 20.559], [-19.753, 3.192, 20.559], [-13.259, 4.354, 20.559], [-15.83, 4.741, 20.559], [-19.84, 0.352, 22.615], [-22.412, 0.739, 22.615], [-15.918, 1.901, 22.615], [-18.489, 2.288, 22.615], [-21.06, 2.675, 22.615], [-18.62, -1.972, 22.615], [-11.996, 3.45, 22.615], [-14.567, 3.837, 22.615], [-17.138, 4.225, 22.615], [-14.698, -0.423, 22.615], [-17.269, -0.036, 22.615], [-10.776, 1.126, 22.615], [-13.347, 1.514, 22.615]]}, "notes_on_the_results": {"warnings": ["The ceramic's top, from which the height is taken, is at its highest O, and 0.22 Å above the bare face's. Of the atoms in its outer 1 Å, 3 of 6 O have risen by 0.11 to 0.22 Å. The rest have kept their heights within 0.1 Å."]}, "run_times": ["search of a film's placings with PET-MAD (100 atoms): 73 s on 16 vCPUs (AMD EPYC).", "r²SCAN+rVV10 relaxation of a slab, 5 runs (48 to 100 atoms): 38 to 283 s each on 16 vCPUs (AMD EPYC, Intel Xeon).", "r²SCAN+rVV10 levels of a slab (100 atoms): 121 s on 16 vCPUs (AMD EPYC)."]}